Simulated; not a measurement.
{"formula": "Rb2LiAsI6", "space_group": "I4", "property": "electric field gradients and quadrupole couplings", "method": {"name": "r²SCAN+rVV10", "program": "dft", "known_error": "In our tests on 74 crystals, 83 quadrupole couplings of various elements lay typically 10% from the measured ones, and within 25% four times in five, though small ones can be far off."}, "notes": ["The gradients are for atoms at rest. Vzz is the tensor's principal value of largest size. A coupling is the size of eQVzz/h, for the isotope's tabulated quadrupole moment Q (Stone, IAEA, INDC(NDS)-0833, 2021). A site's number counts its element's sites in the structure's order.", "Spin–orbit coupling is left out, which can move the gradients at and beside I. In our tests it moved some heavy elements' by next to nothing, and Bi's in Bi₂Se₃ by over half.", "The remaining notes are on the crystal's structure and ground state.", "The gap of a halide in r²SCAN+rVV10 is typically 25 to 35% too narrow, by our tests.", "With spin–orbit coupling a gap in r²SCAN+rVV10 is usually too narrow, so it needn't be nearer the real one than the gap without."], "structure": {"cell": {"a": 7.83, "c": 12.407}, "sites": [["Rb", "4b", 0, 0.5, 0], ["Li", "2a", 0, 0, 0.2052], ["As", "2a", 0, 0, 0.7405], ["I", "2a", 0, 0, 0.5181], ["I", "2a", 0, 0, 0.9841], ["I", "8c", 0.1878, 0.6906, 0.251]], "relaxed_in": "r²SCAN+rVV10", "starting_structure": "a calculated one from the Alexandria database"}, "values": {"sites": {"Rb": {"Vzz_1e21_V_per_m2": -1.61, "asymmetry": 0.41, "isotope": "87Rb", "quadrupole_coupling_size_MHz": 5.21, "highest_NQR_line_MHz": 2.68}, "Li": {"Vzz_1e21_V_per_m2": 0.03, "asymmetry": 0.0, "isotope": "7Li", "quadrupole_coupling_size_MHz": 0.029, "highest_NQR_line_MHz": 0.014}, "As": {"Vzz_1e21_V_per_m2": 0.99, "asymmetry": 0.0, "isotope": "75As", "quadrupole_coupling_size_MHz": 7.42, "highest_NQR_line_MHz": 3.71}, "I1": {"Vzz_1e21_V_per_m2": 60.9, "asymmetry": 0.0, "Vzz_axis": "along c (towards a neighbouring As)", "isotope": "127I", "quadrupole_coupling_size_MHz": 1012, "highest_NQR_line_MHz": 304}, "I2": {"Vzz_1e21_V_per_m2": 33.0, "asymmetry": 0.0, "Vzz_axis": "along c (along its bonds to As and Li)", "isotope": "127I", "quadrupole_coupling_size_MHz": 549, "highest_NQR_line_MHz": 165}, "I3": {"Vzz_1e21_V_per_m2": 48.5, "asymmetry": 0.09, "Vzz_axis": "at right angles to c (towards a neighbouring As)", "isotope": "127I", "quadrupole_coupling_size_MHz": 807, "highest_NQR_line_MHz": 242}}}, "ground_state": {"method": "r²SCAN+rVV10", "program": "dft", "energy_above_hull_meV_per_atom": 31, "magnetic_order": "none"}, "notes_on_the_results": {"notes": ["By Löwdin's projections, I1's p orbital along the axis of Vzz holds 1.46 electrons, and the two across it 1.93 each on average; I2's p orbital along the axis of Vzz holds 1.68 electrons, and the two across it 1.94 each on average; I3's p orbital along the axis of Vzz holds 1.56 electrons, and the two across it 1.93 each on average. These counts move charge from anions to cations, so they compare only between sites with like neighbours, and to about 0.03 electron. In our tests such counts followed large changes of a gradient, but not always those of about 10%."]}, "run_times": {"this_property": ["r²SCAN+rVV10 single point with electric field gradients (10 atoms, 5×5×5 k-mesh): 25 s on 4 vCPUs (AMD EPYC).", "r²SCAN+rVV10 single point (10 atoms, 5×5×5 k-mesh): 31 s on 4 vCPUs (AMD EPYC).", "Together these used 3.7 vCPU-minutes."]}}